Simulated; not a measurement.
{"formula": "LaCu6", "space_group": "P2_1/c", "property": "Bader charges", "method": {"name": "r²SCAN, with Bader's analysis of the density", "program": "our DFT code", "known_error": "In our tests on over 100 crystals, our DFT code's and VASP's mean charges of an element differed by 0.01 e in the median, and by about 0.3 e at most, in perchlorates, where our DFT code's match a calculation with all the electrons."}, "notes": ["Sites are numbered by element in the order of the structure's list, and are given only where an element's atoms differ by 0.05 e or more.", "A Bader charge is not an oxidation state: in a salt it's usually smaller, and in an alloy it also counts how the atoms share the space.", "Our own script averages the atoms' charges, and gives any maximum of the density on a bond between two like atoms of a non-metal or metalloid to those atoms.", "Electrons between the atoms, as in an electride, count as an atom's unless the density has a maximum there."], "structure": {"cell": {"a": 5.09, "b": 10.154, "c": 8.086, "beta": 93.63}, "sites": [["La", "4e", 0.2264, 0.063, 0.2366], ["Cu", "4e", -0.0038, 0.1927, 0.57], ["Cu", "4e", 0.2528, 0.7536, 0.1817], ["Cu", "4e", 0.269, 0.1413, 0.8468], ["Cu", "4e", 0.2515, 0.5154, 0.0978], ["Cu", "4e", 0.3065, 0.5986, 0.4395], ["Cu", "4e", 0.4902, 0.1865, 0.5591]], "relaxed_in": "r²SCAN", "starting_structure": "a measured one from the Crystallography Open Database"}, "values": {"mean_charges_e": {"La": 1.46, "Cu": -0.24}, "charges_of_unlike_sites_e": {"Cu1": -0.22, "Cu2": -0.21, "Cu3": -0.21, "Cu4": -0.28, "Cu5": -0.33, "Cu6": -0.21}, "mean_basin_volumes_Å3": {"La": 20.0, "Cu": 14.1}}, "ground_state": {"method": "r²SCAN", "program": "our DFT code", "energy_above_hull_meV_per_atom": 11, "magnetic_order": "none"}, "run_times": {"this_property": ["Our DFT code, r²SCAN single point with Bader charges (28 atoms, 216 k-points): 93 s on 16 vCPUs (AMD EPYC)."]}}